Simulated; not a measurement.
{"formula": "Mg6Pd5Pt", "space_group": "Cmmm", "property": "relaxed structure and formation energy", "method": {"name": "r²SCAN", "program": "our DFT code", "known_error": "On alloys and other crystals with few anions or none in our tests, it missed measured formation enthalpies by 0.05 eV per atom and volumes by 1.5% on average. Its competing phases and elements may have used any of our builds. Put on one zero, their energies agreed within 0.13 meV per atom in nine of ten, but about one magnetic run in fifty ended in another state."}, "notes": ["A learned potential took the relaxation's first steps, and DFT finished it. No distortion of lower symmetry was looked for, except any that an order of spins or orbitals brings, so the crystal may be unstable against one.", "The values with spin–orbit coupling rest on a further run, with no atom moved. All the others leave it out. In our tests on six compounds, our DFT code and VASP differed by 0.01 eV per atom on average in the coupling's effect on the formation energy.", "The hull is built from a list of measured and predicted phases of these elements, in the same method. Most of those were relaxed by a learned potential and then loosely by DFT, which in a few left the potential's cell as it was.", "In our tests the cohesive energies of 22 transition metals missed by 0.4 eV per atom on average, and a compound carries its elements' errors in proportion.", "The states at the Fermi level are averaged over about 0.1 eV.", "A label such as Mg1 counts that element's sites, in the structure's order.", "The formation energy is relative to hcp Mg, fcc Pd (ferromagnetic in r²SCAN, unlike the real metal; the moments lower that metal by about 10 meV per Pd atom) and fcc Pt.", "Our list of phases has no other structure of this formula, so none was compared."], "caution": "Some of these results are doubtful; see the notes after them.", "values": {"formation_energy_eV_per_atom": -0.754, "energy_above_hull_meV_per_atom": 0, "cohesive_energy_eV_per_atom": 3.79, "band_gap_eV": 0.0, "states_at_fermi_level_per_eV_per_atom": 0.29, "unenhanced_sommerfeld_coefficient_mJ_per_K2_per_mol_of_atoms": 0.69, "density_g_per_cm3": 7.72, "volume_Å3_per_atom": 15.64, "magnetic_order": "none", "formation_energy_with_spin_orbit_eV_per_atom": -0.744, "band_gap_with_spin_orbit_eV": 0.0, "states_at_fermi_level_with_spin_orbit_per_eV_per_atom": 0.3, "dimensions_of_bonding": 3, "is_polar": false, "nearest_neighbours_Å": {"Mg–Pt": 2.71, "Mg–Pd": 2.72}, "neighbours": {"Mg1": "2 Pt at 2.72 Å, 6 Pd (4 at 2.74 and 2 at 2.75 Å) and 6 Mg (1 at 3.03, 1 at 3.07 and 4 at 3.19 Å)", "Mg2": "1 Pt at 2.71 Å, 7 Pd (2 at 2.72 and 5 at 2.73 Å) and 6 Mg at 3.03 to 3.22 Å", "Pd1": "8 Mg (4 at 2.72 and 4 at 2.74 Å), 2 Pt at 3.05 Å and 4 Pd at 3.22 Å", "Pd2": "8 Mg (6 at 2.73 and 2 at 2.75 Å) and 6 Pd (2 at 3.05, 2 at 3.18 and 2 at 3.22 Å)", "Pd3": "8 Mg (2 at 2.72, 4 at 2.73 and 2 at 2.74 Å), 4 Pd (2 at 3.05 and 2 at 3.18 Å) and 2 Pt at 3.22 Å", "Pt": "8 Mg (4 at 2.71 and 4 at 2.72 Å) and 6 Pd (2 at 3.05 and 4 at 3.22 Å)"}, "lowest_mixture_of_other_formulas": [{"formula": "MgPd", "space_group": "Pm-3m", "share_of_atoms": 0.667, "formation_energy_eV_per_atom": -0.717, "structure_is_from": "the Materials Project"}, {"formula": "Mg2PdPt", "space_group": "I4/mmm", "share_of_atoms": 0.333, "formation_energy_eV_per_atom": -0.829, "structure_is_from": "OQMD"}], "energy_above_that_mixture_meV_per_atom": 0}, "structure": {"cell": {"a": 4.529, "b": 13.593, "c": 6.098}, "sites": [["Mg", "4k", 0, 0, 0.2517], ["Mg", "8n", 0, 0.3344, 0.2512], ["Pd", "2b", 0.5, 0, 0], ["Pd", "4i", 0, 0.1681, 0], ["Pd", "4j", 0, 0.168, 0.5], ["Pt", "2c", 0.5, 0, 0.5]], "relaxed_in": "r²SCAN", "before_relaxation": {"source": "a calculated one from the Alexandria database", "space_group": "Cmmm", "cell": {"a": 4.422, "b": 13.238, "c": 6.582}, "sites": [["Mg", "4k", 0, 0, 0.2519], ["Mg", "8n", 0, 0.3341, 0.2512], ["Pd", "2b", 0.5, 0, 0], ["Pd", "4i", 0, 0.1672, 0], ["Pd", "4j", 0, 0.167, 0.5], ["Pt", "2c", 0.5, 0, 0.5]]}}, "notes_on_the_results": {"notes": ["In a separate calculation of its elastic constants at 0 K, a strain lowered the structure's energy, so it came out mechanically unstable. These values are for it undistorted.", "No lower state came from starting with parallel spins."]}, "run_times": {"relaxation_and_ground_state": ["The learned potential PET-MAD, first guess at the structure, which DFT may not use (12 atoms): 10 s on 4 vCPUs (Intel Xeon).", "Our DFT code, r²SCAN single point, 5 runs (12 atoms): from 12 s (162 k-points, light settings) to 29 s (480 k-points) on 4 vCPUs (AMD EPYC), summing to 90 s.", "Our DFT code, r²SCAN relaxation, 2 runs (12 atoms): 10 s (192 k-points, 5 steps) and 20 s (480 k-points, 7 steps) on 16 vCPUs (AMD EPYC).", "Our DFT code, r²SCAN single point with band energies (12 atoms, 240 k-points, bands at 214 k-points): 13 s on 16 vCPUs (AMD EPYC).", "Our DFT code, r²SCAN single point with density of states (12 atoms, 135 k-points, 1,080-point k-mesh for the density of states): 9 s on 16 vCPUs (AMD EPYC).", "Our DFT code, r²SCAN+SOC single point with density of states (12 atoms, 135 k-points, 1,080-point k-mesh for the density of states): 26 s on 16 vCPUs (AMD EPYC).", "Together these used 27 vCPU-minutes."]}}